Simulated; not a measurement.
{"formula": "KMn4(PO4)3", "space_group": "Pnma", "property": "band gap", "method": {"name": "HSE06, without phonons or spin–orbit coupling", "program": "dft"}, "notes": ["Excitations within a partly filled d shell can absorb light far below this gap.", "Coordinates of k are in the reciprocal axes of the conventional cell.", "The remaining notes are on the crystal's structure and ground state.", "r²SCAN+U can choose the wrong magnetic order, or give one to a crystal that really has none."], "values": {"band_gap_eV": 4.42, "gap_type": "indirect", "valence_top_at": "zone-boundary point k = (0, 0.5, 0.5)", "conduction_bottom_at": "Γ", "least_direct_gap_eV": 4.57, "least_direct_gap_at": "Γ", "sizes_of_the_largest_moments_within_atomic_spheres_μB": {"Mn": 4.19}}, "structure": {"cell": {"a": 10.022, "b": 6.557, "c": 16.155}, "sites": [["K", "4c", 0.2414, 0.25, 0.2142], ["Mn", "4c", 0.0737, 0.25, 0.6262], ["Mn", "4c", 0.4646, 0.25, 0.6325], ["Mn", "8d", 0.245, 0.5007, 0.4484], ["P", "4c", 0.0249, 0.25, 0.06], ["P", "4c", 0.2964, 0.25, 0.7777], ["P", "4c", 0.4499, 0.25, 0.0528], ["O", "4c", 0.1045, 0.25, 0.4473], ["O", "4c", 0.1145, 0.25, 0.9795], ["O", "4c", 0.256, 0.25, 0.6854], ["O", "4c", 0.3769, 0.25, 0.4717], ["O", "4c", 0.4023, 0.25, 0.9597], ["O", "4c", 0.4516, 0.25, 0.7708], ["O", "8d", 0.0531, 0.0593, 0.1102], ["O", "8d", 0.1079, 0.5579, 0.5918], ["O", "8d", 0.2446, 0.0593, 0.8223]], "relaxed_in": "r²SCAN+U (U = 1.7 eV on Mn)", "starting_structure": "a calculated one from the Materials Project"}, "ground_state": {"method": "r²SCAN+U", "program": "dft", "energy_above_hull_meV_per_atom": 0, "band_gap_eV": 3.39, "magnetic_order": "antiferromagnetic"}, "notes_on_the_results": {"on_the_method": {"known_error": "We have no test on such salts of divalent manganese, and in our tests on ten ionic halides without moments, to which it gave 4 to 6 eV, HSE06 was 1.1 to 2.6 eV narrower than the measured band gap."}}, "run_times": {"this_property": ["HSE06 single point with band energies (80 atoms, 4 k-points, bands at 1 k-point, spin-polarised): 2.6 min on 32 vCPUs (Intel Xeon)."]}}